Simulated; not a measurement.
{"formula": "Ba2PtS3", "space_group": "Immm", "property": "relaxed structure and formation energy", "method": {"name": "r²SCAN+rVV10", "program": "dft"}, "notes": ["A learned potential took the relaxation's first steps, and DFT finished it. No distortion of lower symmetry was looked for, except any that an order of spins or orbitals brings, so the crystal may be unstable against one.", "The values with spin–orbit coupling rest on a further run, with no atom moved and the spins started along c. All the others leave it out.", "The hull is built from a list of measured and predicted phases of these elements, in the same method. Most of those were relaxed by a learned potential and then loosely by DFT, which in a few left the potential's cell as it was.", "In our tests the cohesive energies of 22 transition metals missed by 0.4 eV per atom on average, and a compound carries its elements' errors in proportion.", "The states at the Fermi level are averaged over about 0.1 eV.", "A label such as S1 counts that element's sites, in the structure's order.", "The formation energy is relative to bcc Ba, fcc Pt and orthorhombic S₈.", "Our list of phases has no other structure of this formula, so none was compared."], "caution": "Some of these results are doubtful; see the notes after them.", "structure": {"cell": {"a": 4.388, "b": 4.711, "c": 15.474}, "sites": [["Ba", "4i", 0, 0, 0.3557], ["Pt", "2a", 0, 0, 0], ["S", "2d", 0.5, 0, 0.5], ["S", "4i", 0, 0, 0.1544]], "relaxed_in": "r²SCAN+rVV10", "before_relaxation": {"source": "a calculated one from the Open Quantum Materials Database", "space_group": "Immm", "cell": {"a": 4.447, "b": 4.764, "c": 15.567}, "sites": [["Ba", "4i", 0, 0, 0.3556], ["Pt", "2a", 0, 0, 0], ["S", "2d", 0.5, 0, 0.5], ["S", "4i", 0, 0, 0.1542]]}}, "values": {"formation_energy_eV_per_atom": -1.717, "energy_above_hull_meV_per_atom": 90, "cohesive_energy_eV_per_atom": 5.02, "band_gap_eV": 0.0, "states_at_fermi_level_per_eV_per_atom": 0.36, "unenhanced_sommerfeld_coefficient_mJ_per_K2_per_mol_of_atoms": 0.85, "density_g_per_cm3": 5.88, "volume_Å3_per_atom": 26.66, "magnetic_order": "ferromagnetic", "kind_of_order_is_decided_in_this_method": false, "formation_energy_with_spin_orbit_eV_per_atom": -1.715, "band_gap_with_spin_orbit_eV": 0.0, "dimensions_of_bonding": 3, "is_polar": false, "nearest_neighbours_Å": {"Pt–S": 2.36, "Ba–S": 3.12}, "neighbours": {"Ba": "7 S (1 at 3.12, 2 at 3.13 and 4 at 3.22 Å)", "Pt": "4 S (2 at 2.36 and 2 at 2.39 Å) [PtS₄ square]", "S1": "2 Pt at 2.36 Å (180° apart) and 4 Ba at 3.13 Å", "S2": "1 Pt at 2.39 Å and 5 Ba (1 at 3.12 and 4 at 3.22 Å)"}, "shortest_distances_of_other_pairs_Å": {"Ba–Pt": 3.92}, "lowest_mixture_of_other_formulas": [{"formula": "BaS", "space_group": "Fm-3m", "share_of_atoms": 0.5, "formation_energy_eV_per_atom": -2.448, "structure_is_from": "the Materials Project"}, {"formula": "BaPt2S3", "space_group": "P4_12_12", "share_of_atoms": 0.5, "formation_energy_eV_per_atom": -1.166, "structure_is_from": "the Materials Project"}], "energy_above_that_mixture_meV_per_atom": 90}, "notes_on_the_results": {"notes": ["Through its 7 S, Ba shares faces with 2 Ba, edges with 7 Ba and 4 Pt, and corners with 6 Ba and 1 Pt. Through its 4 S, Pt shares edges with 8 Ba, and corners with 2 Ba and 2 Pt (Pt–S–Pt 180°).", "The magnetic order is undecided, since no order with opposed spins was tried. DFT often gives a metal weak moments that the real one lacks, so this one's may not be real.", "Its states at the Fermi level have no value with spin–orbit coupling, since the ground state and the further runs with it and without it don't all have the same net moment, which may or may not be the coupling's doing.", "The moments vanish in a run with spin–orbit coupling, so the magnetic order that is given may exist only without it."], "on_the_method": {"known_error": "On compounds with a large volume per atom in our tests, it missed measured formation enthalpies by 0.06 eV per atom and volumes by 1.7% on average. Its competing phases and elements may have used any of our builds. Put on one zero, their energies agreed within 0.13 meV per atom in nine of ten, but about one magnetic run in fifty ended in another state."}}, "run_times": {"relaxation_and_ground_state": ["The learned potential PET-MAD, first guess at the structure, which DFT may not use (6 atoms): 9 s on 4 vCPUs (AMD EPYC).", "r²SCAN+rVV10 single point, 5 runs (6 atoms): from 8 s (64 k-points, spin-polarised) to 15 s (576 k-points) on 4 vCPUs, summing to 55 s.", "r²SCAN+rVV10 single point (6 atoms, 576 k-points, spin-polarised): 11 s on 16 vCPUs (AMD EPYC).", "r²SCAN+rVV10 relaxation (6 atoms, 240 k-points, spin-polarised, 5 steps): 11 s on 16 vCPUs (AMD EPYC).", "r²SCAN+rVV10 single point with band energies (6 atoms, 576 k-points, bands at 249 k-points, spin-polarised): 18 s on 16 vCPUs (AMD EPYC).", "r²SCAN+rVV10 single point with density of states (6 atoms, 144 k-points, 1,152-point k-mesh for the density of states, spin-polarised): 13 s on 16 vCPUs (AMD EPYC).", "r²SCAN+rVV10+SOC single point with density of states, 2 runs (6 atoms, 144 k-points, 1,152-point k-mesh for the density of states): 23 to 25 s each on 16 vCPUs (AMD EPYC).", "r²SCAN+rVV10+SOC single point with density of states (6 atoms, 144 k-points, 1,152-point k-mesh for the density of states): 84 s on 16 vCPUs (AMD EPYC).", "Together these used 54 vCPU-minutes."]}}